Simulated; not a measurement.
{"formula": "Bi2Se3", "space_group": "Pnma", "property": "point defect", "of": {"defect": "Se vacancy", "site": ["Se", "4c", 0.2161, 0.25, 0.3027]}, "method": {"name": "HSE06 supercell at one k-point, with the atoms held where r²SCAN+rVV10 left them after a search in PBEsol, and corrected for its size", "program": "VASP 6.6.1, with our DFT code for the band gap and the permittivities, and pydefect 0.10.1 for the correction", "known_error": "Seven anion vacancies' levels were 0.5 eV from measured ones on average."}, "notes": ["Charges from +2 to 0 were calculated, in a supercell of 60 atoms whose images lie 11.5 Å apart. There, at one mean-value k-point, away from Γ, VASP relaxed nine defect structures with PBEsol, and then, with r²SCAN+rVV10, the best at each charge that the defect held. A relaxation stops, often at its first step in the second functional, once it is predicted to gain under 4 meV more in the first or 8 meV in the second, and that gain is counted. One that runs out of steps may have up to 50 meV left. The size correction (after Kumagai and Oba) uses a static permittivity of 19 to 109 by axis. Of three sites it is on the one that is lowest at a charge of +2, by 0.17 and 0.48 eV in PBEsol. Its other charges were started only there, and on another site its levels may differ.", "The remaining notes are on the crystal's structure and ground state.", "A real form can lie above another if it is made at high pressure or temperature. DFT can also misrank two forms, as r²SCAN puts rutile above anatase, and hcp Co above bcc.", "Without spin–orbit coupling, the gap in r²SCAN+rVV10 of a compound of Pb, Bi or Po can be far wider than the real one, as it is in PbTe and Bi₂Te₃.", "With spin–orbit coupling a gap in r²SCAN+rVV10 is usually too narrow, so it needn't be nearer the real one than the gap without."], "caution": "Some of these results are doubtful; see the notes after them.", "structure": {"cell": {"a": 11.963, "b": 4.121, "c": 11.541}, "sites": [["Bi", "4c", 0.0147, 0.25, 0.171], ["Bi", "4c", 0.3449, 0.25, 0.9614], ["Se", "4c", 0.0534, 0.25, 0.633], ["Se", "4c", 0.2161, 0.25, 0.3027], ["Se", "4c", 0.3745, 0.25, 0.5531]], "relaxed_in": "r²SCAN+rVV10", "starting_structure": "a measured one from the Crystallography Open Database"}, "values": {"host_band_gap_eV": 1.53, "stable_charges": [2, 0], "further_charges_may_be_stable": true, "transition_levels": [{"charges": "+2/0", "above_valence_band_eV": 1.27, "below_conduction_band_eV": 0.26}]}, "ground_state": {"method": "r²SCAN+rVV10", "program": "our DFT code", "energy_above_hull_meV_per_atom": 11, "magnetic_order": "none"}, "notes_on_the_results": {"notes": ["VASP then ran HSE06 on two of the defect's structures and on the perfect cell, with the atoms held. Those are the states that were stable in r²SCAN or might become so, and the hybrid hasn't tested any other charge. The valence-band top is the perfect cell's highest level, moved by r²SCAN's step from its k-point to the true top, and the gap of 1.5 eV is HSE06's by our DFT code. These values leave out spin–orbit coupling, which narrows the ground state's gap by 0.48 eV.", "As the Fermi level rises through the gap, the defect's charge seems to go from +2 to 0. (+2/0) lies 1.27 eV above the valence-band top and 0.26 eV below the conduction-band bottom. It takes more than one electron at once (negative U), and there the charge +1 lies 0.25 eV higher by a hydrogen-like estimate. No negative state was found to be stable in the gap.", "Counting from the valence-band top, the study from r²SCAN+rVV10's energies, in the same gap, has (+2/0) at 1.18 eV.", "At a charge of +2, its 3 nearest Bi (at first 2.85 Å away) move about 0.35 Å outwards, and its nearest Se (at first 3.46 Å away) moves about 0.15 Å inwards. At a charge of 0, its 3 nearest Bi (at first 2.85 Å away) move by up to 0.2 Å outwards and 0.6 Å inwards, and its nearest Se (at first 3.46 Å away) moves about 0.1 Å inwards.", "No run was made at a negative charge, since the search stops where PBEsol shows no level of the defect's own for more electrons, so such a state isn't ruled out.", "The study in r²SCAN has these doubts, which the hybrid hasn't tested. With the Fermi level at the conduction-band bottom, Bi on Se's site and a distant vacancy of Bi together cost 1.0 eV less, so there this vacancy may turn into such a pair. A separate search, for the crystal's doping limits, found this defect lower, with a formation energy at the valence-band top of 2.48 eV at a charge of −1 and 3.46 eV at −2, though perhaps on another site. So a stable charge or a level may be missing or wrong here.", "The remaining notes are on the crystal's structure and ground state.", "The crystal lies 11 meV per atom above another structure of this formula, a measured one (COD 9011965) in space group R-3m.", "The ground state's band edges weren't searched for again with spin–orbit coupling, so its gap with that may be too wide."]}, "run_times": {"this_property": ["Our DFT code, r²SCAN single point (20 atoms, 20 k-points): 21 s on 4 vCPUs (AMD EPYC).", "Our DFT code, r²SCAN single point (20 atoms, 84 k-points): 16 s on 16 vCPUs (AMD EPYC).", "Our DFT code, r²SCAN single point with band energies, 4 runs (20 atoms, 20 k-points): from 13 s (bands at 22 k-points) to 20 s (bands at 55 k-points) on 16 vCPUs (AMD EPYC), summing to 68 s.", "Our DFT code, r²SCAN single point with band energies (20 atoms, 32 k-points, bands at 4 k-points): 22 s on 4 vCPUs (AMD EPYC).", "Our DFT code, HSE06 single point with band energies (20 atoms, 32 k-points, bands at 5 k-points): 4.8 min on 32 vCPUs (AMD EPYC).", "Our DFT code, r²SCAN DFPT Γ-point phonons, permittivity and Born charges with their ground state (20 atoms, 40 k-points, further k-points of its own for the field's response): 4.8 min on 16 vCPUs (AMD EPYC).", "pydefect, finite-size charge corrections, 8 runs: 2 to 3 s each on 4 vCPUs, summing to 20 s.", "Its runs, timed or not, include those on the perfect crystal, and the semilocal search for the defect's structures."]}}